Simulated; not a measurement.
{"formula": "Na3RhH6", "space_group": "Pnma", "property": "infrared spectrum", "method": {"name": "r²SCAN, from the harmonic vibrations at Γ and the Born charges", "program": "dft", "known_error": "In our tests of r²SCAN on 200 measured infrared and Raman lines of 41 crystals, half of the frequencies were within 1.6% and nine in ten within 7%, soft ones worst, but no intensity was compared with a measurement."}, "notes": ["By symmetry, the optical modes are 18Ag + 12B1g + 18B2g + 12B3g, seen in Raman spectra alone; 17B1u + 11B2u + 17B3u, seen in infrared spectra alone; and 12Au, seen in neither.", "Only a few kinds of bond are examined in naming a mode's motion, so it may also stretch others.", "The lines are at their harmonic, transverse frequencies. Stability away from Γ wasn't calculated. Intensities are areas, averaged over directions and for a mole of the formula as it's written. A relative one has the largest as 100, and is null where symmetry forbids the line. Brackets give the direction of the field that is absorbed. Only the main shares of the kinetic energy are given.", "The remaining notes are on the crystal's structure and ground state.", "The gap in r²SCAN is typically 20 to 30% too narrow, by our tests."], "caution": "Some of these results are doubtful; see the notes after them.", "structure": {"cell": {"a": 9.262, "b": 5.199, "c": 9.531}, "sites": [["Na", "4c", 0.0448, 0.25, 0.1272], ["Na", "4c", 0.2183, 0.25, 0.7505], ["Na", "4c", 0.397, 0.25, 0.0326], ["Rh", "4c", 0.2215, 0.25, 0.3996], ["H", "4c", 0.1263, 0.25, 0.545], ["H", "4c", 0.3118, 0.25, 0.25], ["H", "8d", 0.1093, 0.0308, 0.3372], ["H", "8d", 0.1694, 0.5225, 0.9635]], "relaxed_in": "r²SCAN", "starting_structure": "a calculated one from the Materials Project"}, "values": {"infrared_active_lines": 45, "strongest_line_cm-1": 1488, "its_intensity_km_per_mol": 2976, "total_intensity_km_per_mol": 8744, "highest_polar_longitudinal_frequency_cm-1": 2006, "lines": [{"frequency_cm-1": 62, "symmetry": "Au", "relative_intensity": null, "raman_active": false, "kinetic_energy": "Rh 75%, Na 17%", "motion": "shifts RhH₆ groups"}, {"frequency_cm-1": 64, "symmetry": "B3g", "relative_intensity": null, "raman_active": true, "kinetic_energy": "Rh 76%, Na 19%", "motion": "shifts RhH₆ groups"}, {"frequency_cm-1": 65, "symmetry": "Ag", "relative_intensity": null, "raman_active": true, "kinetic_energy": "Rh 61%, Na 36%", "motion": "shifts RhH₆ groups"}, {"frequency_cm-1": 68, "symmetry": "B1u (∥ c)", "relative_intensity": 0, "raman_active": false, "kinetic_energy": "Na 49%, Rh 48%"}, {"frequency_cm-1": 69, "symmetry": "B1g", "relative_intensity": null, "raman_active": true, "kinetic_energy": "Rh 63%, Na 29%", "motion": "shifts RhH₆ groups"}, {"frequency_cm-1": 71, "symmetry": "B3u (∥ a)", "relative_intensity": 0, "raman_active": false, "kinetic_energy": "Na 90%"}, {"frequency_cm-1": 80, "symmetry": "Ag", "relative_intensity": null, "raman_active": true, "kinetic_energy": "Na 63%, Rh 35%"}, {"frequency_cm-1": 82, "symmetry": "B2g", "relative_intensity": null, "raman_active": true, "kinetic_energy": "Na 69%, Rh 29%"}, {"frequency_cm-1": 108, "symmetry": "Au", "relative_intensity": null, "raman_active": false, "kinetic_energy": "Na 99%"}, {"frequency_cm-1": 109, "symmetry": "B2u (∥ b)", "relative_intensity": 1, "raman_active": false, "kinetic_energy": "Na 88%"}, {"frequency_cm-1": 119, "symmetry": "B1u (∥ c)", "relative_intensity": 0, "raman_active": false, "kinetic_energy": "Na 81%, Rh 18%"}, {"frequency_cm-1": 121, "symmetry": "Ag", "relative_intensity": null, "raman_active": true, "kinetic_energy": "Na 51%, Rh 47%"}, {"frequency_cm-1": 121, "symmetry": "B2g", "relative_intensity": null, "raman_active": true, "kinetic_energy": "Na 51%, Rh 46%"}, {"frequency_cm-1": 122, "symmetry": "Au", "relative_intensity": null, "raman_active": false, "kinetic_energy": "Na 97%"}, {"frequency_cm-1": 129, "symmetry": "B3u (∥ a)", "relative_intensity": 0, "raman_active": false, "kinetic_energy": "Na 65%, Rh 33%"}, {"frequency_cm-1": 134, "symmetry": "B2g", "relative_intensity": null, "raman_active": true, "kinetic_energy": "Rh 53%, Na 44%", "motion": "shifts RhH₆ groups"}, {"frequency_cm-1": 135, "symmetry": "B1g", "relative_intensity": null, "raman_active": true, "kinetic_energy": "Na 87%"}, {"frequency_cm-1": 136, "symmetry": "B3g", "relative_intensity": null, "raman_active": true, "kinetic_energy": "Na 98%"}, {"frequency_cm-1": 139, "symmetry": "Ag", "relative_intensity": null, "raman_active": true, "kinetic_energy": "Na 84%"}, {"frequency_cm-1": 143, "symmetry": "B3u (∥ a)", "relative_intensity": 0, "raman_active": false, "kinetic_energy": "Rh 49%, Na 48%"}, {"frequency_cm-1": 143, "symmetry": "B2u (∥ b)", "relative_intensity": 4, "raman_active": false, "kinetic_energy": "Na 78%, Rh 19%"}, {"frequency_cm-1": 148, "symmetry": "B1u (∥ c)", "relative_intensity": 0, "raman_active": false, "kinetic_energy": "Na 88%"}, {"frequency_cm-1": 149, "symmetry": "B1g", "relative_intensity": null, "raman_active": true, "kinetic_energy": "Na 81%"}, {"frequency_cm-1": 160, "symmetry": "B1u (∥ c)", "relative_intensity": 3, "raman_active": false, "kinetic_energy": "Na 73%, Rh 26%"}, {"frequency_cm-1": 161, "symmetry": "Ag", "relative_intensity": null, "raman_active": true, "kinetic_energy": "Na 86%"}, {"frequency_cm-1": 161, "symmetry": "B3u (∥ a)", "relative_intensity": 4, "raman_active": false, "kinetic_energy": "Na 68%, Rh 30%"}, {"frequency_cm-1": 165, "symmetry": "B2g", "relative_intensity": null, "raman_active": true, "kinetic_energy": "Na 77%, Rh 22%"}, {"frequency_cm-1": 165, "symmetry": "B2g", "relative_intensity": null, "raman_active": true, "kinetic_energy": "Na 89%"}, {"frequency_cm-1": 173, "symmetry": "B3g", "relative_intensity": null, "raman_active": true, "kinetic_energy": "Na 83%, Rh 15%"}, {"frequency_cm-1": 176, "symmetry": "B2u (∥ b)", "relative_intensity": 2, "raman_active": false, "kinetic_energy": "Na 90%"}, {"frequency_cm-1": 177, "symmetry": "B1u (∥ c)", "relative_intensity": 3, "raman_active": false, "kinetic_energy": "Na 67%, Rh 31%"}, {"frequency_cm-1": 177, "symmetry": "B3u (∥ a)", "relative_intensity": 2, "raman_active": false, "kinetic_energy": "Na 91%"}, {"frequency_cm-1": 178, "symmetry": "B3g", "relative_intensity": null, "raman_active": true, "kinetic_energy": "Na 96%"}, {"frequency_cm-1": 179, "symmetry": "B2g", "relative_intensity": null, "raman_active": true, "kinetic_energy": "Na 78%, Rh 20%"}, {"frequency_cm-1": 179, "symmetry": "Ag", "relative_intensity": null, "raman_active": true, "kinetic_energy": "Na 84%, Rh 16%"}, {"frequency_cm-1": 180, "symmetry": "Au", "relative_intensity": null, "raman_active": false, "kinetic_energy": "Na 80%, Rh 18%"}, {"frequency_cm-1": 190, "symmetry": "B1g", "relative_intensity": null, "raman_active": true, "kinetic_energy": "Na 88%"}, {"frequency_cm-1": 191, "symmetry": "Ag", "relative_intensity": null, "raman_active": true, "kinetic_energy": "Na 94%"}, {"frequency_cm-1": 193, "symmetry": "B2g", "relative_intensity": null, "raman_active": true, "kinetic_energy": "Na 96%"}, {"frequency_cm-1": 194, "symmetry": "B3u (∥ a)", "relative_intensity": 0, "raman_active": false, "kinetic_energy": "Na 93%"}, {"frequency_cm-1": 202, "symmetry": "Ag", "relative_intensity": null, "raman_active": true, "kinetic_energy": "Na 96%"}, {"frequency_cm-1": 211, "symmetry": "B1u (∥ c)", "relative_intensity": 0, "raman_active": false, "kinetic_energy": "Na 99%"}, {"frequency_cm-1": 219, "symmetry": "B1u (∥ c)", "relative_intensity": 0, "raman_active": false, "kinetic_energy": "Na 98%"}, {"frequency_cm-1": 227, "symmetry": "B3u (∥ a)", "relative_intensity": 0, "raman_active": false, "kinetic_energy": "Na 99%"}, {"frequency_cm-1": 229, "symmetry": "B2g", "relative_intensity": null, "raman_active": true, "kinetic_energy": "Na 92%"}, {"frequency_cm-1": 245, "symmetry": "B1g", "relative_intensity": null, "raman_active": true, "kinetic_energy": "H 85%", "motion": "turns RhH₆ groups"}, {"frequency_cm-1": 258, "symmetry": "B3g", "relative_intensity": null, "raman_active": true, "kinetic_energy": "H 97%", "motion": "turns RhH₆ groups"}, {"frequency_cm-1": 262, "symmetry": "Au", "relative_intensity": null, "raman_active": false, "kinetic_energy": "H 92%", "motion": "turns RhH₆ groups"}, {"frequency_cm-1": 289, "symmetry": "B2u (∥ b)", "relative_intensity": 0, "raman_active": false, "kinetic_energy": "H 96%", "motion": "turns RhH₆ groups"}, {"frequency_cm-1": 428, "symmetry": "B2u (∥ b)", "relative_intensity": 0, "raman_active": false, "kinetic_energy": "H 99%", "motion": "turns RhH₆ groups"}, {"frequency_cm-1": 429, "symmetry": "Au", "relative_intensity": null, "raman_active": false, "kinetic_energy": "H 98%", "motion": "turns RhH₆ groups"}, {"frequency_cm-1": 434, "symmetry": "Ag", "relative_intensity": null, "raman_active": true, "kinetic_energy": "H 94%", "motion": "turns RhH₆ groups"}, {"frequency_cm-1": 436, "symmetry": "B1g", "relative_intensity": null, "raman_active": true, "kinetic_energy": "H 99%", "motion": "turns RhH₆ groups"}, {"frequency_cm-1": 438, "symmetry": "B3g", "relative_intensity": null, "raman_active": true, "kinetic_energy": "H 98%", "motion": "turns RhH₆ groups"}, {"frequency_cm-1": 442, "symmetry": "B1u (∥ c)", "relative_intensity": 0, "raman_active": false, "kinetic_energy": "H 95%", "motion": "turns RhH₆ groups"}, {"frequency_cm-1": 443, "symmetry": "B2g", "relative_intensity": null, "raman_active": true, "kinetic_energy": "H 97%", "motion": "turns RhH₆ groups"}, {"frequency_cm-1": 451, "symmetry": "B3u (∥ a)", "relative_intensity": 0, "raman_active": false, "kinetic_energy": "H 94%", "motion": "turns RhH₆ groups"}, {"frequency_cm-1": 710, "symmetry": "B3g", "relative_intensity": null, "raman_active": true, "kinetic_energy": "H 99%", "motion": "bends RhH₆ groups"}, {"frequency_cm-1": 714, "symmetry": "B2u (∥ b)", "relative_intensity": 1, "raman_active": false, "kinetic_energy": "H 99%", "motion": "bends RhH₆ groups"}, {"frequency_cm-1": 716, "symmetry": "B1g", "relative_intensity": null, "raman_active": true, "kinetic_energy": "H 99%", "motion": "bends RhH₆ groups"}, {"frequency_cm-1": 719, "symmetry": "Au", "relative_intensity": null, "raman_active": false, "kinetic_energy": "H 99%", "motion": "bends RhH₆ groups"}, {"frequency_cm-1": 738, "symmetry": "Au", "relative_intensity": null, "raman_active": false, "kinetic_energy": "H 100%", "motion": "bends RhH₆ groups"}, {"frequency_cm-1": 739, "symmetry": "B1g", "relative_intensity": null, "raman_active": true, "kinetic_energy": "H 100%", "motion": "bends RhH₆ groups"}, {"frequency_cm-1": 741, "symmetry": "B2u (∥ b)", "relative_intensity": 0, "raman_active": false, "kinetic_energy": "H 100%", "motion": "bends RhH₆ groups"}, {"frequency_cm-1": 742, "symmetry": "B3g", "relative_intensity": null, "raman_active": true, "kinetic_energy": "H 100%", "motion": "bends RhH₆ groups"}, {"frequency_cm-1": 747, "symmetry": "B2g", "relative_intensity": null, "raman_active": true, "kinetic_energy": "H 99%", "motion": "bends RhH₆ groups"}, {"frequency_cm-1": 747, "symmetry": "B3u (∥ a)", "relative_intensity": 0, "raman_active": false, "kinetic_energy": "H 99%", "motion": "bends RhH₆ groups"}, {"frequency_cm-1": 748, "symmetry": "B1u (∥ c)", "relative_intensity": 0, "raman_active": false, "kinetic_energy": "H 100%", "motion": "bends RhH₆ groups"}, {"frequency_cm-1": 749, "symmetry": "Ag", "relative_intensity": null, "raman_active": true, "kinetic_energy": "H 99%", "motion": "bends RhH₆ groups"}, {"frequency_cm-1": 793, "symmetry": "B3u (∥ a)", "relative_intensity": 0, "raman_active": false, "kinetic_energy": "H 99%", "motion": "bends RhH₆ groups"}, {"frequency_cm-1": 795, "symmetry": "B2g", "relative_intensity": null, "raman_active": true, "kinetic_energy": "H 99%", "motion": "bends RhH₆ groups"}, {"frequency_cm-1": 799, "symmetry": "B1u (∥ c)", "relative_intensity": 0, "raman_active": false, "kinetic_energy": "H 99%", "motion": "bends RhH₆ groups"}, {"frequency_cm-1": 800, "symmetry": "Ag", "relative_intensity": null, "raman_active": true, "kinetic_energy": "H 99%", "motion": "bends RhH₆ groups"}, {"frequency_cm-1": 824, "symmetry": "B2u (∥ b)", "relative_intensity": 0, "raman_active": false, "kinetic_energy": "H 99%", "motion": "bends RhH₆ groups"}, {"frequency_cm-1": 825, "symmetry": "Au", "relative_intensity": null, "raman_active": false, "kinetic_energy": "H 100%", "motion": "bends RhH₆ groups"}, {"frequency_cm-1": 827, "symmetry": "B1g", "relative_intensity": null, "raman_active": true, "kinetic_energy": "H 99%", "motion": "bends RhH₆ groups"}, {"frequency_cm-1": 830, "symmetry": "B3g", "relative_intensity": null, "raman_active": true, "kinetic_energy": "H 99%", "motion": "bends RhH₆ groups"}, {"frequency_cm-1": 835, "symmetry": "B2g", "relative_intensity": null, "raman_active": true, "kinetic_energy": "H 98%", "motion": "bends RhH₆ groups"}, {"frequency_cm-1": 838, "symmetry": "Ag", "relative_intensity": null, "raman_active": true, "kinetic_energy": "H 98%", "motion": "bends RhH₆ groups"}, {"frequency_cm-1": 842, "symmetry": "B1u (∥ c)", "relative_intensity": 1, "raman_active": false, "kinetic_energy": "H 98%", "motion": "bends RhH₆ groups"}, {"frequency_cm-1": 847, "symmetry": "B3u (∥ a)", "relative_intensity": 0, "raman_active": false, "kinetic_energy": "H 98%", "motion": "bends RhH₆ groups"}, {"frequency_cm-1": 850, "symmetry": "B2u (∥ b)", "relative_intensity": 1, "raman_active": false, "kinetic_energy": "H 99%", "motion": "bends RhH₆ groups"}, {"frequency_cm-1": 850, "symmetry": "Au", "relative_intensity": null, "raman_active": false, "kinetic_energy": "H 99%", "motion": "bends RhH₆ groups"}, {"frequency_cm-1": 851, "symmetry": "B3g", "relative_intensity": null, "raman_active": true, "kinetic_energy": "H 99%", "motion": "bends RhH₆ groups"}, {"frequency_cm-1": 855, "symmetry": "B1g", "relative_intensity": null, "raman_active": true, "kinetic_energy": "H 99%", "motion": "bends RhH₆ groups"}, {"frequency_cm-1": 914, "symmetry": "B3u (∥ a)", "relative_intensity": 0, "raman_active": false, "kinetic_energy": "H 99%", "motion": "bends RhH₆ groups"}, {"frequency_cm-1": 915, "symmetry": "Ag", "relative_intensity": null, "raman_active": true, "kinetic_energy": "H 99%", "motion": "bends RhH₆ groups"}, {"frequency_cm-1": 915, "symmetry": "B1u (∥ c)", "relative_intensity": 0, "raman_active": false, "kinetic_energy": "H 99%", "motion": "bends RhH₆ groups"}, {"frequency_cm-1": 916, "symmetry": "B2g", "relative_intensity": null, "raman_active": true, "kinetic_energy": "H 99%", "motion": "bends RhH₆ groups"}, {"frequency_cm-1": 980, "symmetry": "Ag", "relative_intensity": null, "raman_active": true, "kinetic_energy": "H 99%", "motion": "bends RhH₆ groups"}, {"frequency_cm-1": 980, "symmetry": "B1u (∥ c)", "relative_intensity": 0, "raman_active": false, "kinetic_energy": "H 99%", "motion": "bends RhH₆ groups"}, {"frequency_cm-1": 981, "symmetry": "B3u (∥ a)", "relative_intensity": 0, "raman_active": false, "kinetic_energy": "H 99%", "motion": "bends RhH₆ groups"}, {"frequency_cm-1": 984, "symmetry": "B2g", "relative_intensity": null, "raman_active": true, "kinetic_energy": "H 99%", "motion": "bends RhH₆ groups"}, {"frequency_cm-1": 1488, "symmetry": "B2u (∥ b)", "relative_intensity": 100, "raman_active": false, "kinetic_energy": "H 98%", "motion": "stretches Rh–H antisymmetrically"}, {"frequency_cm-1": 1494, "symmetry": "Au", "relative_intensity": null, "raman_active": false, "kinetic_energy": "H 98%", "motion": "stretches Rh–H antisymmetrically"}, {"frequency_cm-1": 1507, "symmetry": "B3g", "relative_intensity": null, "raman_active": true, "kinetic_energy": "H 98%", "motion": "stretches Rh–H antisymmetrically"}, {"frequency_cm-1": 1529, "symmetry": "B1g", "relative_intensity": null, "raman_active": true, "kinetic_energy": "H 98%", "motion": "stretches Rh–H antisymmetrically"}, {"frequency_cm-1": 1559, "symmetry": "B3u (∥ a)", "relative_intensity": 83, "raman_active": false, "kinetic_energy": "H 98%", "motion": "stretches Rh–H antisymmetrically"}, {"frequency_cm-1": 1570, "symmetry": "B1u (∥ c)", "relative_intensity": 12, "raman_active": false, "kinetic_energy": "H 98%", "motion": "stretches Rh–H antisymmetrically"}, {"frequency_cm-1": 1589, "symmetry": "Ag", "relative_intensity": null, "raman_active": true, "kinetic_energy": "H 98%", "motion": "stretches Rh–H antisymmetrically"}, {"frequency_cm-1": 1629, "symmetry": "B2g", "relative_intensity": null, "raman_active": true, "kinetic_energy": "H 98%", "motion": "stretches Rh–H antisymmetrically"}, {"frequency_cm-1": 1648, "symmetry": "B1u (∥ c)", "relative_intensity": 66, "raman_active": false, "kinetic_energy": "H 98%", "motion": "stretches Rh–H antisymmetrically"}, {"frequency_cm-1": 1649, "symmetry": "Ag", "relative_intensity": null, "raman_active": true, "kinetic_energy": "H 98%", "motion": "stretches Rh–H antisymmetrically"}, {"frequency_cm-1": 1718, "symmetry": "B3u (∥ a)", "relative_intensity": 4, "raman_active": false, "kinetic_energy": "H 99%", "motion": "stretches Rh–H antisymmetrically"}, {"frequency_cm-1": 1718, "symmetry": "B2g", "relative_intensity": null, "raman_active": true, "kinetic_energy": "H 99%", "motion": "stretches Rh–H antisymmetrically"}, {"frequency_cm-1": 1881, "symmetry": "Au", "relative_intensity": null, "raman_active": false, "kinetic_energy": "H 100%", "motion": "stretches Rh–H antisymmetrically"}, {"frequency_cm-1": 1882, "symmetry": "B2u (∥ b)", "relative_intensity": 0, "raman_active": false, "kinetic_energy": "H 100%", "motion": "stretches Rh–H antisymmetrically"}, {"frequency_cm-1": 1884, "symmetry": "B1g", "relative_intensity": null, "raman_active": true, "kinetic_energy": "H 100%", "motion": "stretches Rh–H antisymmetrically"}, {"frequency_cm-1": 1886, "symmetry": "B3g", "relative_intensity": null, "raman_active": true, "kinetic_energy": "H 100%", "motion": "stretches Rh–H antisymmetrically"}, {"frequency_cm-1": 1906, "symmetry": "Ag", "relative_intensity": null, "raman_active": true, "kinetic_energy": "H 100%", "motion": "stretches Rh–H"}, {"frequency_cm-1": 1906, "symmetry": "B2g", "relative_intensity": null, "raman_active": true, "kinetic_energy": "H 100%", "motion": "stretches Rh–H"}, {"frequency_cm-1": 1906, "symmetry": "B3u (∥ a)", "relative_intensity": 0, "raman_active": false, "kinetic_energy": "H 100%", "motion": "stretches Rh–H"}, {"frequency_cm-1": 1909, "symmetry": "B1u (∥ c)", "relative_intensity": 0, "raman_active": false, "kinetic_energy": "H 100%", "motion": "stretches Rh–H"}, {"frequency_cm-1": 2003, "symmetry": "Ag", "relative_intensity": null, "raman_active": true, "kinetic_energy": "H 100%", "motion": "stretches Rh–H"}, {"frequency_cm-1": 2004, "symmetry": "B3u (∥ a)", "relative_intensity": 0, "raman_active": false, "kinetic_energy": "H 100%", "motion": "stretches Rh–H"}, {"frequency_cm-1": 2004, "symmetry": "B2g", "relative_intensity": null, "raman_active": true, "kinetic_energy": "H 100%", "motion": "stretches Rh–H"}, {"frequency_cm-1": 2006, "symmetry": "B1u (∥ c)", "relative_intensity": 0, "raman_active": false, "kinetic_energy": "H 100%", "motion": "stretches Rh–H"}]}, "ground_state": {"method": "r²SCAN", "program": "dft", "energy_above_hull_meV_per_atom": 0, "magnetic_order": "none"}, "notes_on_the_results": {"notes": ["The second strongest line, at 1559 cm⁻¹, is 83% as strong as the strongest, so a small error could make them change places.", "The Born charges, as means over directions and each element's atoms, are 1.03 for Na, −0.85 for Rh and −0.37 for H. A line's dipole needn't follow from the mean Born charges, since their principal values run from 0.68 to 1.28 for Na and from −1.25 to 0.07 for H."]}, "run_times": {"this_property": ["r²SCAN DFPT Γ-point phonons, permittivity and Born charges with their ground state (40 atoms, 24 k-points, further k-points of its own for the field's response): 1.9 min on 16 vCPUs (Intel Xeon)."]}}